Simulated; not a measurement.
{"formula": "LiCl", "space_group": "Fm-3m", "property": "relaxed structure and ground state", "method": {"name": "r²SCANh", "program": "dft", "in_general": "The crystal is relaxed with density functional theory in a plane-wave PAW code, using r²SCANh, a hybrid of r²SCAN with a tenth of exact exchange, with spin. DFT starts from a learned potential's guess (PET-MAD or PET-OMat) where that lies near the starting structure, and from the starting structure too where the guess goes far. A few collinear magnetic orders are tried wherever a moment survives, and the relaxation keeps the starting symmetry unless such an order lowers it. All this is at 0 K, for perfectly ordered crystals, without zero-point energy, spin–orbit coupling, a Hubbard U or long-range dispersion forces. Here r²SCAN relaxes each crystal first and searches its magnetic orders. r²SCANh then relaxes it again on a coarser k-mesh, and its energy is corrected to the usual mesh by the change that r²SCAN shows between the two. That leaves an error of about 2 meV per atom in an insulator, and up to 20 in a metal. Where both functionals give a crystal no moments and a gap of over 0.15 eV, and r²SCAN shows that the coarser mesh displaces its structure, that is corrected in the same way."}, "values": {"volume_Å3_per_atom": 16.65, "density_g_per_cm3": 2.11, "formation_energy_eV_per_atom": -2.088, "band_gap_eV": 8.01, "least_direct_gap_eV": 8.01, "magnetic_order": "none"}, "structure": {"cell": {"a": 5.108}, "sites": [["Li", "4a", 0, 0, 0], ["Cl", "4b", 0.5, 0.5, 0.5]], "relaxed_in": "r²SCANh", "starting_structure": "a measured one from the Crystallography Open Database", "before_relaxation": {"space_group": "Fm-3m", "cell": {"a": 5.143}, "sites": [["Li", "4a", 0, 0, 0], ["Cl", "4b", 0.5, 0.5, 0.5]]}}, "measured": ["Measured at an unlisted temperature: a = 5.143 Å (Physikalische Zeitschrift 24, 209, 1923; COD 1010326). Cells that old were often given in kX units, and so may be 0.2% too short. The relaxed volume is 2.0% smaller."], "notes_on_the_results": {"notes": ["Relaxed LiCl: space group Fm-3m, 2 atoms in the primitive cell, 16.65 Å³ per atom, 2.11 g/cm³", "Neighbours: Li has 6 Cl at 2.55 Å [LiCl₆ octahedron]. Cl has 6 Li at 2.55 Å. The shortest Li–Li distance is 3.61 Å.", "Formation energy: −2.088 eV per atom, from bcc Li (space group Im-3m) and Cl₂ molecules.", "Magnetism: no moments.", "r²SCAN had relaxed the crystal to 16.70 Å³ per atom.", "Band gap (r²SCANh): 8.01 eV, direct, at Γ. On this structure r²SCAN's gap is 7.31 eV, and direct."]}, "run_times": {"this_calculation": ["r²SCAN single point, 4 runs (2 atoms): from 1 s (5×5×5 k-mesh) to 5 s (7×7×7 k-mesh, spin-polarised) on 4 vCPUs (Intel Xeon), summing to 13 s.", "r²SCAN relaxation (2 atoms, 7×7×7 k-mesh, 4 steps): 4 s on 4 vCPUs (Intel Xeon).", "r²SCANh relaxation (2 atoms, 5×5×5 k-mesh, 3 steps): 20 s on 16 vCPUs (Intel Xeon).", "r²SCAN single point with band energies, 2 runs (2 atoms, 7×7×7 k-mesh): 1 s (bands at 9 k-points) and 4 s (bands at 72 k-points) on 4 vCPUs (Intel Xeon).", "r²SCANh single point with band energies (2 atoms, 5×5×5 k-mesh, bands at 2 k-points): 4 s on 16 vCPUs (Intel Xeon).", "Together these used 7.9 vCPU-minutes."]}}